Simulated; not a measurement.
{"formula": "MgZrPt2", "space_group": "Fm-3m", "property": "Bader charges", "method": {"name": "r²SCAN, with Bader's analysis of the density", "program": "our DFT code", "known_error": "In our tests on over 100 crystals, our DFT code's and VASP's mean charges of an element differed by 0.01 e in the median, and by about 0.3 e at most, in perchlorates, where our DFT code's match a calculation with all the electrons."}, "notes": ["A Bader charge is not an oxidation state: in a salt it's usually smaller, and in an alloy it also counts how the atoms share the space.", "Our own script averages the atoms' charges, and gives any maximum of the density on a bond between two like atoms of a non-metal or metalloid to those atoms.", "Electrons between the atoms, as in an electride, count as an atom's unless the density has a maximum there.", "The values leave out spin–orbit coupling."], "values": {"mean_charges_e": {"Mg": 1.62, "Zr": 1.86, "Pt": -1.74}, "mean_basin_volumes_Å3": {"Mg": 5.4, "Zr": 12.6, "Pt": 25.6}}, "structure": {"cell": {"a": 6.518}, "sites": [["Mg", "4a", 0, 0, 0], ["Zr", "4b", 0.5, 0.5, 0.5], ["Pt", "8c", 0.25, 0.25, 0.25]], "relaxed_in": "r²SCAN", "starting_structure": "a calculated one from the Alexandria database"}, "ground_state": {"method": "r²SCAN", "program": "our DFT code", "energy_above_hull_meV_per_atom": 26, "magnetic_order": "none"}, "notes_on_the_results": {"notes": ["The remaining notes are on the crystal's structure and ground state.", "The crystal's relaxation began in space group Pmmn with 8 atoms in the primitive cell, and ended within 0.03 Å of the higher symmetry of space group Fm-3m."]}, "run_times": {"this_property": ["Our DFT code, r²SCAN single point with Bader charges (4 atoms, 15×15×15 k-mesh): 17 s on 4 vCPUs (Intel Xeon)."]}}